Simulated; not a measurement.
{"formula": "MgAu3Zn", "space_group": "P2_1/m", "property": "relaxed structure and formation energy", "method": {"name": "r²SCAN", "program": "dft", "known_error": "On alloys and other crystals with few anions or none in our tests, it missed measured formation enthalpies by 0.05 eV per atom and volumes by 1.5% on average. Its competing phases and elements may have used any of our builds. Put on one zero, their energies agreed within 0.13 meV per atom in nine of ten, but about one magnetic run in fifty ended in another state."}, "notes": ["A learned potential took the relaxation's first steps, and DFT finished it. No distortion of lower symmetry was looked for, except any that an order of spins or orbitals brings, so the crystal may be unstable against one.", "The values with spin–orbit coupling rest on a further run, with no atom moved. All the others leave it out.", "The hull is built from a list of measured and predicted phases of these elements, in the same method. Most of those were relaxed by a learned potential and then loosely by DFT, which in a few left the potential's cell as it was.", "In our tests the cohesive energies of 22 transition metals missed by 0.4 eV per atom on average, and a compound carries its elements' errors in proportion.", "The states at the Fermi level are averaged over about 0.1 eV.", "A label such as Au1 counts that element's sites, in the structure's order.", "The formation energy is relative to hcp Mg, fcc Au and hcp Zn."], "structure": {"cell": {"a": 4.828, "b": 4.727, "c": 7.706, "beta": 108.25}, "sites": [["Mg", "2e", 0.1989, 0.25, 0.2986], ["Au", "2e", 0.6045, 0.25, 0.1109], ["Au", "2e", 0.7913, 0.25, 0.4985], ["Au", "2e", 0.9927, 0.25, 0.8869], ["Zn", "2e", 0.4048, 0.25, 0.7133]], "relaxed_in": "r²SCAN", "before_relaxation": {"source": "a calculated one from the Alexandria database", "space_group": "P-1", "cell": {"a": 4.821, "b": 4.865, "c": 7.761, "alpha": 71.85, "beta": 90, "gamma": 88.91}, "sites": [["Mg", "2i", 0.2477, 0.1942, 0.202], ["Au", "2i", 0.2491, 0.6023, 0.3889], ["Au", "2i", 0.251, 0.9925, 0.6117], ["Au", "2i", 0.2517, 0.7871, 0.0002], ["Zn", "2i", 0.2509, 0.4022, 0.7872]]}}, "values": {"formation_energy_eV_per_atom": -0.37, "energy_above_hull_meV_per_atom": 12, "cohesive_energy_eV_per_atom": 3.06, "band_gap_eV": 0.0, "states_at_fermi_level_per_eV_per_atom": 0.23, "unenhanced_sommerfeld_coefficient_mJ_per_K2_per_mol_of_atoms": 0.54, "density_g_per_cm3": 13.53, "volume_Å3_per_atom": 16.7, "magnetic_order": "none", "formation_energy_with_spin_orbit_eV_per_atom": -0.378, "band_gap_with_spin_orbit_eV": 0.0, "states_at_fermi_level_with_spin_orbit_per_eV_per_atom": 0.23, "dimensions_of_bonding": 3, "is_polar": false, "nearest_neighbours_Å": {"Au–Zn": 2.72, "Mg–Au": 2.77}, "neighbours": {"Mg": "9 Au at 2.77 to 3.01 Å and 3 Zn (1 at 3.04 and 2 at 3.06 Å) [anticuboctahedron]", "Au1": "3 Zn (2 at 2.73 and 1 at 2.91 Å), 2 Mg at 2.77 and 2.78 Å and 7 Au at 2.84 to 3.06 Å [anticuboctahedron]", "Au2": "4 Mg (1 at 2.79, 2 at 2.83 and 1 at 2.85 Å), 4 Au (2 at 2.84 and 2 at 3.10 Å) and 4 Zn (3 at 2.86 and 1 at 2.91 Å) [anticuboctahedron]", "Au3": "2 Zn at 2.72 and 2.73 Å, 3 Mg (2 at 2.77 and 1 at 3.01 Å) and 7 Au (1 at 2.84, 4 at 2.92 and 2 at 3.06 Å) [anticuboctahedron]", "Zn": "9 Au at 2.72 to 2.91 Å and 3 Mg (1 at 3.04 and 2 at 3.06 Å) [anticuboctahedron]"}, "lowest_mixture_of_other_formulas": [{"formula": "MgAu2Zn", "space_group": "P6_3/mmc", "share_of_atoms": 0.4, "formation_energy_eV_per_atom": -0.431, "structure_is_from": "OQMD"}, {"formula": "MgAu3", "space_group": "Cmcm", "share_of_atoms": 0.4, "formation_energy_eV_per_atom": -0.409, "structure_is_from": "the Materials Project"}, {"formula": "AuZn", "space_group": "P2_13", "share_of_atoms": 0.2, "formation_energy_eV_per_atom": -0.232, "structure_is_by_analogy": true}], "energy_above_that_mixture_meV_per_atom": 12}, "notes_on_the_results": {"notes": ["The crystal's relaxation began in space group P-1 with 10 atoms in the primitive cell, and ended within 0.03 Å of the higher symmetry of space group P2_1/m.", "The AuZn in the mixture lies 10 meV per atom below a measured form, which is in space group Pm-3m (COD 1510322).", "No other structure of this formula was found to lie lower.", "No lower state came from starting with parallel spins."]}, "run_times": {"relaxation_and_ground_state": ["The learned potential PET-MAD, first guess at the structure, which DFT may not use (10 atoms): 12 s on 4 vCPUs (AMD EPYC).", "r²SCAN single point (10 atoms, 60 k-points, spin-polarised): 23 s on 4 vCPUs (AMD EPYC).", "r²SCAN single point, 3 runs (10 atoms, 192 k-points, light settings): from 8 s to 15 s (spin-polarised) on 16 vCPUs (AMD EPYC), summing to 36 s.", "r²SCAN relaxation, 2 runs (10 atoms): 22 s (224 k-points, 7 steps) and 35 s (560 k-points, 5 steps) on 16 vCPUs (AMD EPYC).", "r²SCAN single point with band energies (10 atoms, 270 k-points, bands at 679 k-points): 21 s on 16 vCPUs (AMD EPYC).", "r²SCAN single point with density of states (10 atoms, 120 k-points, 960-point k-mesh for the density of states): 15 s on 16 vCPUs (AMD EPYC).", "r²SCAN+SOC single point with density of states (10 atoms, 120 k-points, 960-point k-mesh for the density of states): 73 s on 16 vCPUs (AMD EPYC).", "Together these used 56 vCPU-minutes."]}}